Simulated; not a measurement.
{"formula": "AlTiTaO6", "space_group": "P4_2nm", "property": "dielectric response", "method": {"name": "r²SCAN perturbation theory, at 0 K", "program": "dft", "known_error": "In our tests against measurements, in r²SCAN, electronic permittivities over 5, in transition metals' compounds, were typically 16% too high (12 crystals)."}, "notes": ["The indices and the reflectance, at normal incidence, hold well below the gap and above the vibrations, and the polarisability is by Clausius and Mossotti's relation. A single permittivity is a mean over directions, and the single index and the reflectance follow from the mean electronic permittivity. The principal indices are listed lowest first, and the birefringence is their spread.", "Tensors have x along a and y in the plane of a and b, and a Born tensor is that of the atom at its site's listed position, with a row for each direction of the field. An element's sites are numbered in the structure's order.", "The listed frequencies are harmonic, at Γ and transverse, with each degenerate set given once, and a negative one is imaginary. Stability away from Γ wasn't calculated.", "The values leave out spin–orbit coupling.", "The remaining notes are on the crystal's structure and ground state.", "The gap in r²SCAN is typically 20 to 30% too narrow, by our tests."], "values": {"static_permittivity": null, "electronic_permittivity": 5.21, "ionic_permittivity": null, "refractive_index": 2.28, "principal_refractive_indices": [2.231, 2.231, 2.385], "birefringence": 0.154, "reflectance_below_the_gap": 0.153, "electronic_polarisability_Å3_per_formula_unit": 12.9, "static_permittivity_tensor": null, "electronic_permittivity_tensor": [[4.98, 0, 0], [0, 4.98, 0], [0, 0, 5.69]], "born_charges_e": [{"site": "Al", "mean": 3.58, "tensor": [[3.48, -0.48, 0], [-0.48, 3.48, 0], [0, 0, 3.78]]}, {"site": "Ti", "mean": 6.02, "tensor": [[5.67, -0.72, 0], [-0.72, 5.67, 0], [0, 0, 6.71]]}, {"site": "Ta", "mean": 7.16, "tensor": [[6.76, -0.75, 0], [-0.75, 6.76, 0], [0, 0, 7.94]]}, {"site": "O1", "mean": -2.84, "tensor": [[-2.95, -1.59, 0.59], [-1.59, -2.95, 0.59], [0.59, 0.59, -2.61]]}, {"site": "O2", "mean": -2.84, "tensor": [[-2.88, -1.55, -0.66], [-1.55, -2.88, -0.66], [-0.58, -0.58, -2.75]]}, {"site": "O3", "mean": -2.7, "tensor": [[-2.12, -0.78, 0.09], [-0.78, -2.12, 0.09], [0.08, 0.08, -3.85]]}], "infrared_active_frequencies_cm-1": [-28, 180, 199, 240, 265, 302, 331, 351, 359, 385, 402, 438, 477, 482, 516, 519, 548, 570, 610, 664, 706, 824], "permittivity_that_each_adds": null, "other_optical_frequencies_cm-1": [150, 158, 231, 264, 311, 392, 410, 417, 461, 474, 558, 658, 729, 744, 862], "highest_polar_longitudinal_frequency_cm-1": 839}, "structure": {"cell": {"a": 4.575, "c": 8.867}, "sites": [["Al", "2a", 0, 0, 0], ["Ti", "2a", 0, 0, 0.3311], ["Ta", "2a", 0, 0, 0.6661], ["O", "4c", 0.1918, 0.1918, 0.1624], ["O", "4c", 0.1955, 0.1955, 0.8379], ["O", "4c", 0.2008, 0.2008, 0.4988]], "relaxed_in": "r²SCAN", "starting_structure": "a calculated one from the Materials Project"}, "ground_state": {"method": "r²SCAN", "program": "dft", "energy_above_hull_meV_per_atom": 25, "magnetic_order": "none"}, "notes_on_the_results": {"notes": ["The static permittivity is too unsure to count as a result. A vibration at Γ is imaginary, at 28i cm⁻¹, so in r²SCAN the crystal would distort, unless zero-point motion or heat holds it. The ions' response holds only at a minimum. Moving the atoms along the vibration at 28i cm⁻¹ would lower the space group to Cm or Pc, or further, depending on how its components are combined. From the electrons and the real vibrations alone, the static permittivity would be 45.2 in the plane of a and b and 49.1 along c, with a mean of 46.5. That leaves out a polar vibration that came out imaginary or at zero, so a real crystal's value may be far higher for a field along that vibration's dipole.", "The lowest optical vibration's kinetic energy is 73% Ta and 27% Ti, and the highest one's 97% O."]}, "run_times": {"this_property": ["r²SCAN DFPT Γ-point phonons, permittivity and Born charges with their ground state (18 atoms, 72 k-points, further k-points of its own for the field's response): 30 s on 16 vCPUs (AMD EPYC).", "r²SCAN DFPT Γ-point phonons with their ground state (18 atoms, 294 k-points): 84 s on 16 vCPUs (AMD EPYC).", "Together these used 30 vCPU-minutes."]}}